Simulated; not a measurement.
{"formula": "CdPuO4", "space_group": "Cmmm", "property": "band gap", "method": {"name": "HSE06, without phonons or spin–orbit coupling", "program": "dft", "known_error": "We have no test on such magnets, and in our tests on four magnetic dioxides of actinides HSE06 missed the measured gap by 0.3 eV on average."}, "notes": ["Whether the gap is direct is judged in the zone of the magnetic cell, which is twice as large as the crystal's primitive cell and folds its bands.", "Spin–orbit coupling, which is left out, splits a partly filled f shell, and may change this gap markedly.", "The remaining notes are on the crystal's structure and ground state.", "A partly filled 5f shell has several states in r²SCAN, and a calculation can end in one that is up to 0.1 eV per atom above the lowest, with another gap and another ranking of the magnetic orders.", "r²SCAN puts the filled 5f levels of plutonium too high and the empty ones too low, so the real gap may be much wider than r²SCAN's, as it was by 1.5 to 2 eV in our tests of three dioxides.", "r²SCAN can choose the wrong magnetic order, or give one to a crystal that really has none."], "caution": "The crystal's structure or ground state is in some doubt; see the notes after the results.", "values": {"band_gap_eV": 2.41, "gap_type": "direct", "least_direct_gap_eV": 2.41, "band_gap_with_spin_orbit_eV": null}, "structure": {"cell": {"a": 6.846, "b": 6.991, "c": 3.499}, "sites": [["Cd", "2a", 0, 0, 0], ["Pu", "2c", 0.5, 0, 0.5], ["O", "4h", 0.2228, 0, 0.5], ["O", "4i", 0, 0.3158, 0]], "relaxed_in": "r²SCAN", "starting_structure": "a calculated one, made by putting other elements into a structure from the Materials Project or the Crystallography Open Database and relaxing it with the learned potential PET-OMat"}, "ground_state": {"method": "r²SCAN", "program": "dft", "energy_above_hull_meV_per_atom": 0, "band_gap_eV": 0.73, "band_gap_with_spin_orbit_eV": 0.67, "magnetic_order": "antiferromagnetic"}, "notes_on_the_results": {"notes": ["HSE06 with spin–orbit coupling isn't set up here for magnets. The change that the coupling makes in r²SCAN would leave a gap of 2.35 eV, but what it does to this partly filled shell there needn't hold in HSE06.", "The remaining notes are on the crystal's structure and ground state.", "The ground state's moments on plutonium are the spins alone, without the orbital moments that spin–orbit coupling brings. The real moments on plutonium, and their order, may be quite different, or they may vanish.", "In its magnetic order, a distortion strains the crystal by up to 0.5% and shifts atoms by up to 0.06 Å, which is averaged out in the structure that is given."]}, "run_times": {"this_property": ["HSE06 single point with band energies, 2 runs (12 atoms, 50 k-points, bands at 8 k-points, spin-polarised): 3.7 to 5.8 min each on 16 vCPUs (AMD EPYC).", "PBEsol+U single point, 2 runs (12 atoms, 18 k-points, spin-polarised): 16 to 29 s each on 4 vCPUs (AMD EPYC).", "PBEsol+U search for the lowest filling of the orbitals (12 atoms, 18 k-points, spin-polarised, light settings): 2.5 min on 4 vCPUs (Intel Xeon Platinum 8488C).", "Together these used 2.7 vCPU-hours."]}}